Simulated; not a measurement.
{"formula": "ScAgAl", "space_group": "P-6m2", "property": "core-level shift in X-ray photoemission", "of": {"line": "Ag 3d", "reference": "silver, in space group 225"}, "method": {"name": "r²SCAN without spin–orbit coupling, with a core electron lifted to the Fermi level on one atom in a supercell of 36 atoms, and the valence electrons relaxed (ΔSCF). Our own script subtracts the reference crystal's result", "program": "VASP 6.6.1", "known_error": "Our only tests on magnets were ten lines of Fe, Co, Ni, NiO, Co₃Sn₂S₂, CuBi₂O₄ and VN (to which r²SCAN gives moments), of which divalent Cu's lay 1.5 eV below the measured one, and the others from 0.7 below to 0.4 above, while in ionic oxides without moments most lines were about 1 eV too high."}, "notes": ["A positive shift is a higher binding energy than the reference's. The initial-state part is from the level's depth in the ground state, and the screening part is positive where the hole is screened less well than in the reference. Satellites, vibrations and surfaces are left out.", "The level's depth is from the crystal's own cell, and the screening part from two runs of the supercell with the same settings, with the hole and without. There the hole's atom is a species of its own, and the others may have softer PAW files.", "The reference was calculated at its measured structure."], "caution": "The crystal's structure or ground state is in some doubt; see the notes after the results.", "structure": {"cell": {"a": 4.52, "c": 3.183}, "sites": [["Sc", "1a", 0, 0, 0], ["Ag", "1d", "1/3", "2/3", 0.5], ["Al", "1f", "2/3", "1/3", 0.5]], "relaxed_in": "r²SCAN", "starting_structure": "a calculated one from the Alexandria database"}, "values": {"binding_energy_from_the_fermi_level_eV": 368.85, "binding_energy_shift_eV": 0.55, "initial_state_part_eV": 0.77, "screening_part_eV": -0.23, "counted_from": "the Fermi level", "reference_counted_from": "the Fermi level"}, "ground_state": {"method": "r²SCAN", "program": "our DFT code", "energy_above_hull_meV_per_atom": 23, "magnetic_order": "ferromagnetic"}, "notes_on_the_results": {"notes": ["The spins were started in the crystal's ferromagnetic order. The reference, silver, is calculated with no moments allowed, so any shift includes what the moments themselves do.", "The remaining notes are on the crystal's structure and ground state.", "Learned potentials relaxed some other structures of this formula and put them higher, and DFT didn't calculate them, so one may still be lower.", "DFT often gives a metal weak moments that the real one lacks, so this one's may not be real."]}, "run_times": {"this_property": ["VASP, r²SCAN ground state with its core levels, 2 runs: 19 s (1 atom, 23×23×23 k-mesh) and 97 s (3 atoms, 4,725 k-points, spin-polarised) on 16 vCPUs (AMD EPYC).", "VASP, r²SCAN ΔSCF core-level binding energy from a ground state and a core-hole run, 2 runs (4×4×4 k-mesh): 3.0 min (27 atoms) and 20 min (36 atoms, spin-polarised) on 16 vCPUs.", "Together these used 6.5 vCPU-hours.", "Its runs, timed or not, include those on its reference."]}}